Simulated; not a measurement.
{"formula": "Mg3N2", "space_group": "Ia-3", "property": "point defect", "of": {"defect": "interstitial Li"}, "method": {"name": "HSE06 supercell at one k-point, with the atoms held where r²SCAN left them after a search in PBEsol, and corrected for its size", "program": "VASP 6.6.1, with our DFT code for the band gap and the permittivities, and pydefect 0.10.1 for the correction", "known_error": "This sort of defect wasn't checked systematically, but donors' levels deeper than 0.1 eV were 0.3 eV from measured ones on average, and anion vacancies' 0.5 eV."}, "notes": ["Charges from +1 to −1 were calculated, in a supercell of 80 atoms whose images lie 9.9 Å apart. There, at one mean-value k-point, away from Γ, VASP relaxed seven defect structures with PBEsol, and then, with r²SCAN, the best at each charge that the defect held. A relaxation stops, often at its first step in the second functional, once it is predicted to gain under 4 meV more in the first or 8 meV in the second, and that gain is counted. One that runs out of steps may have up to 50 meV left. The size correction (after Kumagai and Oba) uses a static permittivity of 9.7.", "Only its likeliest places were calculated, so a lower one may have been missed. Only the nearest neighbours are listed, so longer bonds may be left out.", "The remaining notes are on the crystal's structure and ground state.", "The gap in r²SCAN is typically 20 to 30% too narrow, by our tests."], "caution": "Some of these results are doubtful; see the notes after them.", "structure": {"cell": {"a": 9.932}, "sites": [["Mg", "48e", 0.0978, 0.139, 0.6323], ["N", "8a", 0, 0, 0], ["N", "24d", 0.2808, 0, 0.25]], "relaxed_in": "r²SCAN", "starting_structure": "a calculated one from the Materials Project"}, "values": {"host_band_gap_eV": 2.75, "stable_charges": [1, 0], "transition_levels": [{"charges": "+1/0", "above_valence_band_eV": 2.72, "below_conduction_band_eV": 0.03, "kind": "shallow donor"}]}, "ground_state": {"method": "r²SCAN", "program": "our DFT code", "energy_above_hull_meV_per_atom": 0, "magnetic_order": "none"}, "notes_on_the_results": {"notes": ["VASP then ran HSE06 on two of the defect's structures and on the perfect cell, with the atoms held. Those are the states that were stable in r²SCAN or might become so, and the hybrid hasn't tested any other charge. The valence-band top is the perfect cell's highest level, moved by r²SCAN's step from its k-point to the true top, and the gap of 2.8 eV is HSE06's by our DFT code.", "As the Fermi level rises through the gap, the defect's charge goes from +1 to 0. (+1/0) is shallow: no deeper state of its electron was found, and a hydrogen-like model with a calculated band mass of 0.22 free-electron masses binds it by roughly 0.032 eV. No negative state was found to be stable in the gap.", "Counting from the valence-band top, the study from r²SCAN's energies, in the same gap, has (+1/0) shallow, about 0.032 eV from the conduction-band bottom by a hydrogen-like model.", "At a charge of +1, it has 4 N at 2.14 to 2.28 Å and 6 Mg at 2.38 to 2.46 Å.", "In HSE06 some of the charge is in a band at a charge of 0, so that state is left out.", "These further numbers aren't settled. A state at a charge of 0 isn't counted, since some of the charge is in a band. If it is counted, then by HSE06's own states, at +1 and 0, (+1/0) lies 0.52 eV inside the conduction band. The energy of so spread an electron depends on the cell. At its one k-point, the perfect crystal's lowest empty level lies 0.90 eV above the conduction-band bottom, and the electron gains up to 0.13 eV by exchange with itself.", "A shallow level's depth isn't the hybrid's own, since the model takes its mass and permittivity from the study in r²SCAN. HSE06 often makes so wide a gap too narrow, by a few tenths of an eV or, in the widest, by over 2 eV, so levels may lie further from one edge or both than is given, and one just inside the true gap may be missed."]}, "run_times": {"this_property": ["Our DFT code, r²SCAN single point (40 atoms, 3×3×3 k-mesh): 6 s on 4 vCPUs (Intel Xeon).", "Our DFT code, HSE06 single point with band energies (40 atoms, 3×3×3 k-mesh, bands at 1 k-point): 51 s on 16 vCPUs (AMD EPYC).", "Our DFT code, r²SCAN single point with band energies (40 atoms, 32 k-points, bands at 4 k-points): 11 s on 4 vCPUs (Intel Xeon).", "Our DFT code, r²SCAN DFPT Γ-point phonons, permittivity and Born charges with their ground state (40 atoms, 32 k-points, 32-point k-mesh for the density and further k-points of its own for the field's response): 98 s on 16 vCPUs (AMD EPYC).", "pydefect, finite-size charge corrections, 8 runs: 2 s each on 4 vCPUs, summing to 16 s.", "Its runs, timed or not, include those on the perfect crystal, and the semilocal search for the defect's structures."]}}